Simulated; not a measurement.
{"formula": "AlNbO4", "space_group": "Pnc2", "property": "second-order optical susceptibility", "method": {"name": "r²SCAN perturbation theory to third order, for the electrons at low frequency with the ions held", "program": "The DFT code, with our own scripts for the figures over directions", "known_error": "In our tests on 17 crystals with gaps over 1.5 eV in r²SCAN, a main entry was typically 15% from the one measured with infrared light and at worst 3 times it, in NaNO₂, and small entries were far rougher."}, "notes": ["The response has local fields but no excitons, and keeps r²SCAN's own gap, which is about 3.6 eV on its k-mesh, though a mesh can miss the band edges.", "d is half of χ⁽²⁾, in Voigt's notation with x, y and z along a, b and c. Symmetry, and Kleinman's at low frequency, gives the entries that aren't listed, and all change sign in the inverted crystal.", "A powder's d is Kurtz and Perry's root mean square over orientations, which ignores phase matching. The largest d is a size, without its sign.", "Miller's ratio is the powder's d over the cube of the mean linear susceptibility.", "The remaining notes are on the crystal's structure and ground state.", "In a wide-gap oxide of Ti, V, Nb, Ta, Mo or W, the gap in r²SCAN is typically 0 to 15% below the measured edge of absorption, by our tests."], "structure": {"cell": {"a": 4.82, "b": 4.601, "c": 5.459}, "sites": [["Al", "2a", 0, 0, 0], ["Nb", "2b", 0.5, 0, 0.3577], ["O", "4c", 0.1741, 0.2341, 0.2687], ["O", "4c", 0.3172, 0.7161, 0.544]], "relaxed_in": "r²SCAN", "starting_structure": "a guess, made by putting other elements into a known structure and scaling its cell"}, "values": {"powder_d_pm_per_V": 1.72, "largest_d_with_pump_and_harmonic_polarised_alike_pm_per_V": 3.54, "light_polarised_for_that_d": "along c", "d_pm_per_V": {"d33": -3.54, "d32": 1.85, "d31": -0.26}, "refractive_indices_for_light_polarised": {"along a": 2.131, "along b": 2.247, "along c": 2.107}, "miller_ratio_pm_per_V": 0.035}, "ground_state": {"method": "r²SCAN", "program": "dft", "energy_above_hull_meV_per_atom": 40, "magnetic_order": "none"}, "notes_on_the_results": {"notes": ["The remaining notes are on the crystal's structure and ground state.", "The crystal lies 40 meV per atom above another structure of this formula, one from the Materials Project in space group C2/m."]}, "run_times": {"this_property": ["r²SCAN DFPT Raman tensors and χ⁽²⁾ with their ground state (12 atoms, 48 k-points, 80-point k-mesh for the density and further k-points of its own for the field's response): 31 s on 16 vCPUs (Intel Xeon)."]}}